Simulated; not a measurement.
{"formula": "In2TeO6", "space_group": "P4_2/mnm", "property": "spin–orbit splittings at the band edges", "method": {"name": "r²SCAN with spin–orbit coupling", "program": "dft", "known_error": "In our tests on 11 semiconductors with no atom heavier than tellurium, r²SCAN's split-off energies were typically 5% under the measured ones (in Carrier and Wei, arXiv:cond-mat/0403409), while its gaps are usually too narrow, and its spin splittings have had only one test against measurement (Sakano et al., arXiv:1205.3005)."}, "notes": ["The bands, and so the gap, were made self-consistent with spin–orbit coupling, with no atom moved.", "The crystal has an inversion, which with time reversal keeps every level twofold, so no band's spins are split.", "The remaining notes are on the crystal's structure and ground state.", "The gap of an oxide of Zn, Cd, In or tetravalent Sn in r²SCAN is often half the real one."], "values": {"r²SCAN_gap_without_the_coupling_eV": 1.36, "r²SCAN_gap_with_the_coupling_eV": 1.37, "valence_top_at": "Γ", "conduction_bottom_at": "Γ", "valence_spin_splitting_meV": 0, "valence_spin_splitting_coefficient_α_eV_Å": 0, "conduction_spin_splitting_meV": 0, "conduction_spin_splitting_coefficient_α_eV_Å": 0}, "structure": {"cell": {"a": 4.806, "c": 9.63}, "sites": [["In", "4e", 0, 0, 0.3347], ["Te", "2a", 0, 0, 0], ["O", "4f", 0.2847, 0.2847, 0], ["O", "8j", 0.3136, 0.3136, 0.3483]], "relaxed_in": "r²SCAN", "starting_structure": "a calculated one from the Open Quantum Materials Database"}, "ground_state": {"method": "r²SCAN", "program": "dft", "energy_above_hull_meV_per_atom": 24, "magnetic_order": "none"}, "notes_on_the_results": {"notes": ["Without the coupling, neither edge is a threefold level that lies clear of the other bands, so no split-off energy is given.", "The remaining notes are on the crystal's structure and ground state.", "The crystal lies 24 meV per atom above another structure of this formula, one from the Materials Project in space group P321."]}, "run_times": {"this_property": ["r²SCAN+SOC single point with band energies (18 atoms, 75 k-points, with a search for the band edges over many further k-points): 11 s on 16 vCPUs (AMD EPYC)."]}}